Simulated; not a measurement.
{"formula": "CeCoCd", "space_group": "Cmcm", "property": "optical response and colour of a metal", "method": {"name": "r²SCAN", "program": "dft", "known_error": "In our tests on 21 metals, its reflectance near 633 nm missed the measured one by 4 percentage points in the median, but by 19 to 28 in copper, TiN and AuAl₂, and in an earlier test by 38 in VN."}, "notes": ["The spectrum is that of independent particles, without local fields or spin–orbit coupling. The free electrons' damping isn't calculated, but taken as 0.1 eV. The transitions between bands are smeared by 0.1 eV, and their lifetimes, which would smooth peaks and dips, are left out.", "A reflectance is a flat surface's at normal incidence, and the colour is that of its mirror reflection in daylight. They and ε are means over polarisations. The film is free-standing and has that mean ε, and the sunlight is AM1.5G. The sphere is far smaller than the wavelength, and a value for a range is a mean over photon energy.", "Correlation, which makes the electrons of a narrow f band heavier, is left out, so the real plasma energies are probably lower. r²SCAN misplaces the f levels of Ce, so the transitions from or to them are unreliable.", "The lowest plasmon is taken as the first energy at which ε₁ rises through zero with an ε₂ under 2, or under 5 if that zero is sharp. The strongest peak of energy loss can lie far higher. Over 8 eV ε₁ often grazes zero, so the plasmon can be many eV wide, and another zero could have counted. Its energy hasn't been tested against measurement.", "The remaining notes are on the crystal's structure and ground state.", "r²SCAN leaves the 4f electron of trivalent Ce at the Fermi level, which can make an insulator a metal. A partly filled 4f shell has several states in r²SCAN, and a calculation can end in one that is up to 0.1 eV per atom above the lowest. r²SCAN puts the magnetic metals Cr, Fe and Co too low in energy beside many of their compounds, so one that has been made can seem unstable, most of all where that element is among its competing phases."], "structure": {"cell": {"a": 3.587, "b": 17.847, "c": 3.72}, "sites": [["Ce", "4c", 0, 0.0852, 0.25], ["Co", "4c", 0, 0.442, 0.25], ["Cd", "4c", 0, 0.2914, 0.25]], "relaxed_in": "r²SCAN", "starting_structure": "a calculated one from the Alexandria database"}, "values": {"unscreened_plasma_energy_of_free_electrons_eV": 3.6, "least_unscreened_plasma_energy_over_polarisations_eV": 1.36, "polarisation_of_plasmon_and_onset": "along a", "lowest_plasmon_eV": 13.09, "interband_onset_eV": null, "reflectance_percent": {"450 nm": 60, "550 nm": 59, "633 nm": 61, "650 nm": 60}, "permittivity_at_633_nm": {"ε1": 0.21, "ε2": 32}, "interband_ε2": {"0.5 eV": 31, "0.75 eV": 39, "1 eV": 41, "1.25 eV": 41, "1.5 eV": 39, "2 eV": 31, "3 eV": 20, "5 eV": 6.1}, "colour_CIELAB": {"L*": 82, "a*": 1, "b*": 0, "C*": 1}, "sunlight_absorbed_by_an_opaque_piece_percent": 39, "daylight_through_a_10_nm_film_percent": 15, "width_of_hyperbolic_range_eV": 0.12, "absorption_of_a_small_sphere_in_water_um2_per_um3": {"400 to 700 nm": 11, "700 to 1350 nm": 3.3}, "mean_interband_ε2_from_800_to_2500_nm": 39}, "ground_state": {"method": "r²SCAN", "program": "dft", "energy_above_hull_meV_per_atom": 72, "magnetic_order": "none"}, "notes_on_the_results": {"notes": ["The free electrons' plasma energy is 3.60 eV (4.4 along a, 1.4 along b and 4.2 along c). The plasmon is given for light polarised along a, where the crystal conducts best. That polarisation's ε₁ first rises through zero at 0.56 eV, but with an ε₂ of 39 that is too damped to count as a plasmon. The lowest zero that is sharp, or has little loss, is the plasmon at 13.09 eV.", "Up to 8 eV, the mean ε₂ of the transitions between bands has a local peak of 42 at 1.0 eV. For light polarised along a, the ε₂ of the transitions between bands is already over 1 at 0.3 eV, the lowest energy that is looked at, so no onset is given. A clear window, in which it stays under 1 just above the plasmon, is looked for only where the plasmon lies under 5 eV.", "At 633 nm, by axis, ε is 1.2 + 35i along a, 0.81 + 25i along b and −1.4 + 36i along c. Depending on the polarisation, it reflects 62% along a, 57% along b and 63% along c, a contrast of 7 points by the unrounded values.", "The absorption of a small sphere of it in water has no strong, clear peak between 0.5 and 5 eV, but rises to 72 μm² per μm³ by 5 eV. The sphere's plasmon needs ε₁ near −3.5 and a small ε₂.", "From 0.3 eV, the lowest energy that is looked at, to 0.42 eV the crystal is hyperbolic: ε₁ is negative for one polarisation and positive for another, and in both larger in size than ε₂. The loss matters least at 0.35 eV, where ε is −89 + 55i along a, 30 + 18i along b and −57 + 68i along c. Its upper end is set by the negative ε₁, and just beyond it ε is −38 + 40i along a."]}, "run_times": {"this_property": ["r²SCAN single point with independent-particle optics (6 atoms, 480 k-points, 240-point k-mesh for the optics, 120 bands, k·p interpolation between the k-points): 2.9 min on 4 vCPUs (Intel Xeon)."]}}